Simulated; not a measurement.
{"formula": "Cu2MgSiTe4", "space_group": "I-42m", "property": "surface energy and band edges", "of": {"face": "(1 1 0)", "termination": "half a plane of Cu, with Te at 0.16 Å beneath it as cut"}, "method": {"name": "r²SCAN+rVV10 on a slab, with HSE06 for the band edges that are marked so", "program": "dft", "known_error": "In our tests on ten faces, ionisation energies were on average 0.4 eV off in HSE06 and 0.8 in r²SCAN, and up to 1.1 and 1.7 too low (MgO), and seven faces' affinities 0.3 and 0.4 eV off on average, and up to 0.9 and 1.2; the surface energy is untested."}, "notes": ["The cut leaves half of one plane on each side, and a face that ends in a whole plane can have very different values.", "The cut breaks 7.9 Cu–Te (2.56 Å) and 3.9 Mg–Te (2.80 Å) bonds per nm², for the two new faces together.", "The slab is bare and stoichiometric. A learned potential (PET-OMat) chose its cut and starting positions, from which r²SCAN+rVV10 relaxed it, with its middle held. A reconstruction may have been missed.", "The remaining notes are on the crystal's structure and ground state.", "r²SCAN+rVV10 puts Cu's and Ag's filled d levels too high, so such a compound's gap is typically 0.6 to 1.1 eV too narrow, and can close.", "With spin–orbit coupling a gap in r²SCAN+rVV10 is usually too narrow, so it needn't be nearer the real one than the gap without."], "caution": "Some of these results are doubtful; see the notes after them.", "structure": {"cell": {"a": 6.11, "c": 11.741}, "sites": [["Cu", "4d", 0, 0.5, 0.25], ["Mg", "2a", 0, 0, 0], ["Si", "2b", 0, 0, 0.5], ["Te", "8i", 0.232, 0.232, 0.3667]], "relaxed_in": "r²SCAN+rVV10", "starting_structure": "a calculated one, made by putting other elements into a structure from the Materials Project or the Crystallography Open Database and relaxing it with the learned potential PET-OMat", "slab": {"atoms": 40, "thickness_A": 21.6, "surface_cell": {"a": 7.29, "b": 7.29, "gamma": 107.3}}}, "values": {"surface_energy_J_per_m2": 0.68, "ionisation_energy_eV": 5.24, "electron_affinity_eV": 4.22, "ionisation_energy_hse06_eV": 5.67, "electron_affinity_hse06_eV": 4.1, "gap_at_face_eV": 1.02, "tensile_surface_stress_averaged_over_directions_N_per_m": 0.3, "outer_atoms_move_out_from_slab_middle_A": {"Cu": -0.69}}, "ground_state": {"method": "r²SCAN+rVV10", "program": "dft", "energy_above_hull_meV_per_atom": 25, "magnetic_order": "none"}, "notes_on_the_results": {"notes": ["Relaxing moves Mg atoms by up to 1.1 Å, so the values are of a face that has rearranged, and may no longer end as it was cut.", "The values leave out spin–orbit coupling, which takes the crystal's gap from 1.02 to 0.87 eV, and can move both band edges.", "Another cut of this face gives 0.62 J/m², as the mean of its two sides."]}, "run_times": {"this_property": ["The learned potential PET-OMat, first guess at the structure, which DFT may not use (8 atoms): 9 s on 4 vCPUs (Intel Xeon).", "The learned potential PET-OMat, screening and relaxations of candidate slabs, 3 runs (at most 128 atoms): from 53 s (1 face) to 5.1 min (13 faces) on 16 vCPUs (AMD EPYC), summing to 6.9 min.", "r²SCAN+rVV10 relaxation in a fixed cell, 2 runs (cell with vacuum, 5 steps): 14 s (24 atoms, 9 k-points) and 66 s (48 atoms, 6 k-points) on 16 vCPUs.", "r²SCAN+rVV10 single point, 4 runs: from 18 s (8 atoms, 80 k-points) to 1.9 min (24 atoms, 16 k-points, cell with vacuum) on 4 vCPUs, summing to 4.8 min.", "r²SCAN+rVV10 relaxation in a fixed cell, 9 runs (cell with vacuum): from 16 s (32 atoms, 9 k-points, 2 steps) to 1.8 min (64 atoms, 6 k-points, 5 steps) on 16 vCPUs (AMD EPYC), summing to 7.8 min.", "r²SCAN+rVV10 single point, 16 runs: from 17 s (24 atoms, 9 k-points, cell with vacuum) to 3.5 min (64 atoms, 40 k-points, cell with vacuum) on 16 vCPUs (AMD EPYC), summing to 14 min.", "r²SCAN+rVV10 single point, 6 runs: from 10 s (8 atoms, 54 k-points) to 45 s (48 atoms, 2 k-points, cell with vacuum) on 4 vCPUs (AMD EPYC), summing to 2.8 min.", "r²SCAN+rVV10 single point with band energies, 4 runs (cell with vacuum): from 30 s (32 atoms, 16 k-points, bands at 16 k-points) to 3.2 min (64 atoms, 12 k-points, bands at 17 k-points) on 16 vCPUs (AMD EPYC), summing to 7.4 min.", "r²SCAN+rVV10 single point with band energies, 2 runs (8 atoms, bands at 1 k-point): 8 s (32 k-points) and 10 s (75 k-points) on 4 vCPUs (AMD EPYC).", "HSE06 single point with band energies (8 atoms, 75 k-points, bands at 4 k-points): 23 s on 16 vCPUs (AMD EPYC).", "HSE06 single point, 5 runs (cell with vacuum): from 20 s (24 atoms, 4 k-points) to 4.9 min (48 atoms, 6 k-points) on 16 vCPUs (AMD EPYC), summing to 8.8 min.", "Together these used 13 vCPU-hours.", "These runs were for 5 cuts of its faces together."]}}